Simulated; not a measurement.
{"formula": "Na2Fe(SO4)F3", "space_group": "P2_1/m", "property": "Bader charges", "method": {"name": "r²SCAN+U (U = 2.5 eV on Fe), with Bader's analysis of the density", "program": "our DFT code", "known_error": "In our tests on over 100 crystals, our DFT code's and VASP's mean charges of an element differed by 0.01 e in the median, and by about 0.3 e at most, in perchlorates, where our DFT code's match a calculation with all the electrons."}, "notes": ["A Bader charge is not an oxidation state: in a salt it's usually smaller, and in an alloy it also counts how the atoms share the space.", "Our own script averages the atoms' charges, and gives any maximum of the density on a bond between two like atoms of a non-metal or metalloid to those atoms.", "The remaining notes are on the crystal's structure and ground state.", "In our tests on oxides, the gap in r²SCAN with a U missed measured ones by 0.5 eV on average, and was about as often too wide as too narrow.", "r²SCAN+U can choose the wrong magnetic order, or give one to a crystal that really has none."], "structure": {"cell": {"a": 5.665, "b": 7.385, "c": 6.907, "beta": 110.18}, "sites": [["Na", "2a", 0, 0, 0], ["Na", "2e", 0.0632, 0.25, 0.5921], ["Fe", "2d", 0.5, 0, 0.5], ["S", "2e", 0.5362, 0.25, 0.1191], ["O", "2e", 0.2745, 0.25, 0.9772], ["O", "2e", 0.7225, 0.25, 0.0181], ["O", "4f", 0.4204, 0.5858, 0.7442], ["F", "2e", 0.4556, 0.25, 0.5764], ["F", "4f", 0.147, 0.5063, 0.3496]], "relaxed_in": "r²SCAN+U (U = 2.5 eV on Fe)", "starting_structure": "a calculated one from the Materials Project"}, "values": {"mean_charges_e": {"Na": 0.91, "Fe": 2.11, "S": 4.09, "O": -1.42, "F": -0.78}, "mean_basin_volumes_Å3": {"Na": 8.7, "Fe": 7.2, "S": 3.5, "O": 15.8, "F": 14.8}}, "ground_state": {"method": "r²SCAN+U", "program": "our DFT code", "energy_above_hull_meV_per_atom": 3, "magnetic_order": "antiferromagnetic"}, "run_times": {"this_property": ["Our DFT code, r²SCAN+U single point with Bader charges (22 atoms, 144 k-points, spin-polarised): 53 s on 16 vCPUs (AMD EPYC)."]}}